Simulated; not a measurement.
{"formula": "MnSe2", "space_group": "Pa-3", "property": "relaxed structure and ground state", "method": {"name": "optB86b-vdW", "program": "VASP 6.6.1", "in_general": "The crystal is relaxed with density functional theory in VASP, a plane-wave PAW code, using optB86b-vdW, a nonlocal van der Waals functional, with spin. DFT starts from a learned potential's guess (PET-MAD or PET-OMat) where that lies near the starting structure, and from the starting structure too where the guess goes far. A few collinear magnetic orders are tried wherever a moment survives, and the relaxation keeps the starting symmetry unless such an order lowers it. All this is at 0 K, for perfectly ordered crystals, without zero-point energy, spin–orbit coupling or a Hubbard U. VASP gives the energies, forces and stresses, and our own optimiser moves the atoms and the cell, with the stress corrected for the finite cutoff.", "caveats": ["This functional's exchange is a GGA's, which makes a magnetic insulator's gap far too narrow, or closes it. In our test rev-vdW-DF2 gave NiCl₂ 1.0 eV, where HSE06 gave 4.2.", "The ground state's runs didn't search the filling of the open d or f shell, so a state of lower energy, perhaps with a gap, may have been missed."]}, "notes": ["This functional's exchange is a GGA's, which makes a magnetic insulator's gap far too narrow, or closes it. In our test rev-vdW-DF2 gave NiCl₂ 1.0 eV, where HSE06 gave 4.2."], "structure": {"cell": {"a": 5.934}, "sites": [["Mn", "4a", 0, 0, 0], ["Se", "8c", 0.3692, 0.3692, 0.3692]], "relaxed_in": "optB86b-vdW", "starting_structure": "a measured one from the Crystallography Open Database", "before_relaxation": {"space_group": "Pa-3", "cell": {"a": 6.417}, "sites": [["Mn", "4a", 0, 0, 0], ["Se", "8c", 0.393, 0.393, 0.393]]}}, "values": {"volume_Å3_per_atom": 17.41, "density_g_per_cm3": 6.77, "formation_energy_eV_per_atom": -0.353, "band_gap_eV": 0.0, "magnetic_order": "antiferromagnetic", "net_spin_moment_μB_per_formula_unit": 0.0, "largest_atomic_spin_moment_μB": 2.13}, "measured": ["Measured at an unlisted temperature: a = 6.417 Å (Elliott, Journal of the American Chemical Society, 1937; COD 1010097). Cells that old were often given in kX units, and so may be 0.2% too short. The relaxed volume is 20.9% smaller. In the measured cell, the relaxed fractional coordinates put every atom within 0.27 Å of its measured place. One Se atom's nearest neighbours in the measured crystal include Se at 2.38 Å, and in the relaxed one those two lie 2.69 Å apart."], "notes_on_the_results": {"notes": ["Relaxed MnSe₂: space group Pa-3, 12 atoms in the primitive cell, 17.41 Å³ per atom, 6.77 g/cm³", "Neighbours: Mn has 6 Se at 2.45 Å [MnSe₆ octahedron, angles 84 to 96°]. Se has 3 Mn at 2.45 Å and 1 Se at 2.69 Å.", "DFT ends in this structure both from the starting structure and from a learned potential's guess.", "Formation energy: −0.353 eV per atom, from antiferromagnetic γ-Mn (space group I4/mmm, not its usual form) and trigonal Se (space group P3_121).", "Magnetism: antiferromagnetic, with no net moment. Spins are opposed in 2/3 of the Mn–Mn pairs at 4.20 Å and in 1/3 at 5.93 Å. The moments within atomic spheres, whose radii are about 0.4 of each atom's shortest bond and so grow with it, are Mn ±2.13 μB.", "This is the lowest state found from 19 collinear starts. On the structure relaxed from parallel spins, rougher runs with fewer k-points give the states these energies in meV per Mn, by the share of Mn–Mn pairs that are opposed: this order (2/3 at 4.15 Å and 1/3 at 5.87 Å), −45; 2/3 at 4.15 Å and none at 5.87 Å (1.7 μB on Mn), −43; half at 4.15 Å and none at 5.87 Å (1.4 to 1.8 μB on Mn), −27; half at 4.15 Å and all at 5.87 Å (1.6 μB on Mn), −24; parallel (1.1 μB on Mn), 0. With each relaxed and with the full k-points, this state lies 61 meV per Mn below parallel spins. The list leaves out further states, from −23 up.", "Band gap (optB86b-vdW): none, so it is a metal. The density of states at the Fermi level, averaged over about 0.1 eV, is 0.57 per eV per atom."]}, "run_times": {"this_calculation": ["VASP, optB86b-vdW single point, 16 runs (12 atoms): from 33 s (3×3×3 k-mesh, spin-polarised, light settings) to 3.4 min (128 k-points, spin-polarised, light settings) on 16 vCPUs, summing to 29 min.", "VASP, optB86b-vdW single point, 13 runs (24 atoms, spin-polarised): from 3.5 min to 11 min (both of those: 64 k-points, light settings) on 32 vCPUs, summing to 84 min.", "The learned potential PET-OMat, finite-difference Hessian to precondition DFT's relaxation, 9 runs: from 7 s (12 atoms) to 12 s (24 atoms) on 4 vCPUs, summing to 85 s.", "VASP, optB86b-vdW relaxation, 5 runs (12 atoms, spin-polarised): from 2.9 min (54 k-points, 3 steps) to 8.3 min (32 k-points, 11 steps) on 16 vCPUs, summing to 26 min.", "VASP, optB86b-vdW relaxation, 4 runs (24 atoms, spin-polarised): from 12 min (48 k-points, 4 steps) to 35 min (48 k-points, 7 steps) on 32 vCPUs, summing to 1.7 h.", "VASP, optB86b-vdW single point with band energies (24 atoms, 144 k-points, bands at 94 k-points, spin-polarised): 22 min on 32 vCPUs (Intel Xeon).", "Together these used 125 vCPU-hours."]}}